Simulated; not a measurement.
{"title": "Cl* + H* → HCl(g), at neighbouring atoms of two dimers in one row (Si–Cl and C–H) on Si(001)-2×1", "sort": "recombinative desorption", "process": "epitaxy on Si from the vapour, or its doping, pretreatment or contamination", "equation": "Cl* + H* → HCl(g)", "surface": "Si(001)-2×1: rows of dimers, eight to a cell. It is clean but for the reacting site. The site is neighbouring atoms of two dimers in one row (Si and C), of which the first bears Cl and the second H. In the equation, * marks a group on the surface.", "series": [{"series": "recombinative desorption, as the site's atoms change (reaction: Cl* + H* → HCl(g); crystal: Si; face: (001)-2×1; cover of the other sites: none; site: neighbouring atoms of two dimers in one row)", "what_changes": "the site's atoms", "here": "at neighbouring atoms of two dimers in one row (Si–Cl and C–H)"}, {"series": "recombinative desorption, as the reaction changes (crystal: Si; face: (001)-2×1; cover of the other sites: none; site: neighbouring atoms of two dimers in one row; site's atoms: Si and C)", "what_changes": "the reaction", "here": "Cl* + H* → HCl(g), at neighbouring atoms of two dimers in one row (Si–Cl and C–H)"}, {"series": "recombinative desorption, as the site changes (reaction: Cl* + H* → HCl(g); crystal: Si; face: (001)-2×1; cover of the other sites: none; site's atoms: Si and C)", "what_changes": "the site", "here": "at neighbouring atoms of two dimers in one row (Si–Cl and C–H)"}, {"series": "recombinative desorption, as the cover of the other sites changes (reaction: Cl* + H* → HCl(g); crystal: Si; face: (001)-2×1; at neighbouring atoms of two dimers in one row (Si–Cl and C–H))", "what_changes": "the cover of the other sites", "here": "none"}], "method": {"slab": "The slab has 7 atomic layers, and was built at the bulk's r²SCAN+rVV10 lattice constants. Its lowest two layers are held, as is the underside's ending of H. The top's reconstruction and cover were chosen, and weren't tested against others. For this record DFT relaxed all but the 64 held atoms of the slab's 146 (Si₁₁₁CH₃₃Cl), in a periodic cell of 15.37 by 15.37 Å at 90° (2.36 nm²) that is 22.5 Å high.", "dft": "Plane-wave PAW DFT in our DFT code, with a cutoff of 510 eV (around which the plane waves fade out), the single k-point (0.25, 0.25), Gaussian smearing of 0.02 eV and a dipole correction. Each gas is one molecule in a box, at the same cutoff. Structures were converged on r²SCAN+rVV10's own forces, to 0.03 eV/Å unless a doubt says otherwise, by our optimiser, in which a learned potential only chooses the next point. Each energy is then a single point with a search for lower electronic states, magnetic ones included. The values in HSE06-D3(BJ), rev-vdW-DF2 and RPBE are such single points on r²SCAN+rVV10's structures, and not those methods' own minima or saddles. RPBE has no dispersion term, so can put a state that dispersion binds, as it does a large adsorbed molecule, far too high.", "search": "Paths were searched with the potential PET-MAD (PET-MAD-S 1.6, learned from r²SCAN without spin), with D3(BJ) added. From 1 choice of reacting atoms it relaxed 95 poses with the bonds half made, tried to climb from 1 of them to saddles, and drove the bonds from 10 other starts, and found 11 paths, repeats included. One of the lowest paths was then tried in DFT. Each saddle has a negative curvature in DFT, and was followed down on both sides. A lower path, or another reaction altogether, may exist.", "zero_point_terms": "They are harmonic, from the vibrations of 9 atoms at and around the reacting bonds, with all the others held. Each is for r²SCAN+rVV10's own states, and needn't suit a method whose value is between others."}, "known_errors": ["This sort of step missed our check against measurements. Against 6 measured barriers to the desorption of H₂ from Si, Ge and diamond, and of HCl and HBr from Ge, with zero-point terms added and the lowest of our mechanisms for each, r²SCAN+rVV10 was off by 0.33 eV on average (15% of their mean size), and too high in 4. On the same structures the error was 0.34 eV (15%) in HSE06-D3(BJ), 0.43 eV (19%) in rev-vdW-DF2, 0.49 eV (21%) in RPBE. Of 8 differences over 0.3 eV between those cases, r²SCAN+rVV10 had the right sign in 8, and was off by 0.63 eV (39%) on average. Most of the references rest on desorption peaks with an assumed prefactor, and are uncertain by about 15%. The largest misses, on diamond, are each for one mechanism. ", "In 94 random steps of this kind, a second search with two to four times the tries found a path more than 0.1 eV lower, or one with no barrier, in 6, where barriers averaged 1.0 eV. Six slower ones hadn't ended, and neither search can find a mechanism that wasn't among its routes.", "On our structures, mostly of non-metals, VASP's single points repeated 133 of r²SCAN+rVV10's barriers to 0.008 eV on average (1% of their mean size), and 159 reaction energies to 0.012 eV (1%). A finer k-mesh moved such values by under 0.01 eV on average (under 1%), and by 0.17 eV at most.", "Energies are electronic ones, extrapolated to no smearing, with no zero-point, thermal or entropy terms and no spin–orbit coupling. They hold for this slab and coverage, and the slab's size wasn't varied for this case."], "doubts": ["Some of these results are doubtful; see the notes after them."], "reacting_bonds": {"site_and_mechanism": "the two groups join and leave", "bonds_to_form": ["Cl146–H145"], "bonds_to_break": ["C15–H145"], "bonds_free_to_break_or_stay": ["Si11–Cl146"]}, "outcome": "One saddle was found on the path. The path's largest rise is from the surface before the step to the products apart.", "values": [{"quantity": "barrier", "definition": "The energy of the saddle less that of the surface before the step. The path itself starts 1.11 eV above the latter, and no barrier between those two was calculated.", "eV": {"r²SCAN+rVV10": 2.6, "HSE06-D3(BJ)": 2.62, "rev-vdW-DF2": 2.21, "RPBE": 2.37}, "agreement": "The slab's 3 methods with dispersion span 0.41 eV, or 16% of r²SCAN+rVV10's value.", "zero_point_term_to_add_eV": {"r²SCAN+rVV10": -0.18}}, {"quantity": "reverse barrier", "definition": "The energy of the saddle less that of the path's end.", "eV": {"r²SCAN+rVV10": 0.02, "HSE06-D3(BJ)": 0.06, "rev-vdW-DF2": 0.02, "RPBE": 0.06}, "agreement": "The slab's 3 methods with dispersion span 0.04 eV.", "zero_point_term_to_add_eV": {"r²SCAN+rVV10": -0.06}}, {"quantity": "largest rise", "definition": "Each method's own largest rise from one state to a later one, between the reactants and the products, among the states that it calculated. In r²SCAN+rVV10 it's from the surface before the step to the products apart.", "eV": {"r²SCAN+rVV10": 2.87, "HSE06-D3(BJ)": 2.85, "rev-vdW-DF2": 2.48, "RPBE": 2.37}, "agreement": "The slab's 3 methods with dispersion span 0.39 eV, or 14% of r²SCAN+rVV10's value.", "zero_point_term_to_add_eV": {"r²SCAN+rVV10": -0.15}}, {"quantity": "reaction energy", "definition": "The energy of the products apart less that of the surface before the step. It's negative where the step releases energy. The surface after is the lowest of 3 relaxed forms.", "eV": {"r²SCAN+rVV10": 2.87, "HSE06-D3(BJ)": 2.85, "rev-vdW-DF2": 2.48, "RPBE": 2.21}, "agreement": "The slab's 3 methods with dispersion agree on the sign, and span 0.39 eV, or 14% of r²SCAN+rVV10's value. RPBE, without dispersion, has the same sign as r²SCAN+rVV10.", "zero_point_term_to_add_eV": {"r²SCAN+rVV10": -0.15}}, {"quantity": "reaction energy before anything leaves", "definition": "The energy of the path's end less that of the surface before the step.", "eV": {"r²SCAN+rVV10": 2.58, "HSE06-D3(BJ)": 2.56, "rev-vdW-DF2": 2.19, "RPBE": 2.3}, "agreement": "The slab's 3 methods with dispersion agree on the sign, and span 0.39 eV, or 15% of r²SCAN+rVV10's value. RPBE, without dispersion, has the same sign as r²SCAN+rVV10.", "zero_point_term_to_add_eV": {"r²SCAN+rVV10": -0.12}}, {"quantity": "desorption energy of what leaves", "definition": "The energy of the products apart less that of the path's end. It includes the surface's relaxation afterwards, and no barrier to it was searched for.", "eV": {"r²SCAN+rVV10": 0.29, "HSE06-D3(BJ)": 0.29, "rev-vdW-DF2": 0.29, "RPBE": -0.09}, "agreement": "The slab's 3 methods with dispersion agree on the sign, and span 0.00 eV, or 0% of r²SCAN+rVV10's value. RPBE, without dispersion, has the opposite sign to r²SCAN+rVV10.", "zero_point_term_to_add_eV": {"r²SCAN+rVV10": -0.02}}], "rate_constants": {"about": "log₁₀ of rates in s⁻¹ over one saddle at one site, by harmonic transition-state theory. Each takes its method's energies, and r²SCAN+rVV10's quantum vibrations of the atoms that the zero-point terms cover, with those under 50 cm⁻¹ raised to that. The spread is that of the methods with dispersion. It isn't the whole error, since tunnelling, other paths, anharmonic motion and the other atoms' entropy are left out. None is given where a barrier is too low for the theory, or from a molecule that the method binds by under 3kT. They haven't been checked against measurements, and aren't rates of growth or etching.", "tables": [{"of": "From the surface before the step over the saddle. The products lie above this saddle, so the whole step can be far slower.", "rates": [{"celsius": 400, "log10_per_second": {"r²SCAN+rVV10": -4.4, "HSE06-D3(BJ)": -4.5, "rev-vdW-DF2": -1.5, "RPBE": -2.7}, "spread_in_decades": 3.0}, {"celsius": 600, "log10_per_second": {"r²SCAN+rVV10": -0.1, "HSE06-D3(BJ)": -0.2, "rev-vdW-DF2": 2.1, "RPBE": 1.2}, "spread_in_decades": 2.3}, {"celsius": 800, "log10_per_second": {"r²SCAN+rVV10": 2.5, "HSE06-D3(BJ)": 2.5, "rev-vdW-DF2": 4.4, "RPBE": 3.6}, "spread_in_decades": 1.9}, {"celsius": 1000, "log10_per_second": {"r²SCAN+rVV10": 4.4, "HSE06-D3(BJ)": 4.3, "rev-vdW-DF2": 5.9, "RPBE": 5.3}, "spread_in_decades": 1.6}]}]}, "notes": ["HSE06-D3(BJ)'s values are less sure, since the program warned of the surface before the step, the saddle, the path's end and the surface after the step (dispersion reference change)."], "states": {"about": "All of these are r²SCAN+rVV10's, unless a key names another method. An atom's number is its place in the cell, and a bonded neighbour is any atom within about 1.3 times the sum of the covalent radii, which at a saddle can be a mere contact. Energies count from the surface before the step, with any arriving gas far away. An imaginary wavenumber is from DFT's curvature along a direction that the optimiser's model gave, so its size is a lower limit. Stiff vibrations are the harmonic ones above 1300 cm⁻¹, of the atoms around the reacting bonds alone. Bader's charges are left out where their basins were doubtful, and on a slab with covalent bonds between like atoms, where their signs can mislead. Löwdin's are on another scale, and are too positive by the electrons that their orbitals miss, as their mean shows. Atoms' moments are Hirshfeld's. A slab's gap and edges are those of the whole thin slab at its k-points, surface states and underside included, so they aren't the material's own. Those points omit Γ, so they can overstate even the slab's gap, and serve only to compare states. Where a molecule has no bound empty level, its LUMO is a state of its box. The dipole is the whole cell's, and is positive where its positive end is on top.", "in_order": [{"state": "the surface before the step", "is": "a minimum", "energy_eV": 0.0, "lengths_Å": {"Cl146–H145": 3.9, "C15–H145": 1.1, "Si11–Cl146": 2.08}, "stiff_vibrations_per_cm": [2998], "bonded_neighbours_Å": {"Si11": "Cl146 2.08, Si12 2.39, Si23 2.40, Si27 2.41", "C15": "H145 1.10, Si27 1.95, Si31 1.97, Si16 1.97", "H145": "C15 1.10", "Cl146": "Si11 2.08"}, "loewdin_charges_e": {"Si11": 0.37, "C15": -0.8, "H145": 0.23, "Cl146": -0.24, "mean of all atoms": 0.04}, "moments_muB": {"cell": 0.0, "Si16": -0.55, "Si12": 0.55}, "gap_eV": {"r²SCAN+rVV10": 0.58, "HSE06-D3(BJ)": 0.94}, "band_edges_from_the_vacuum_eV": {"r²SCAN+rVV10": {"highest_filled": -5.27, "lowest_empty": -4.69}, "HSE06-D3(BJ)": {"highest_filled": -5.43, "lowest_empty": -4.49}}, "dipole_e_Å": -0.3}, {"state": "the path's start", "is": "a minimum", "energy_eV": 1.11, "lengths_Å": {"Cl146–H145": 2.8, "C15–H145": 1.1, "Si11–Cl146": 3.74}, "other_bonds_since_the_reactants": "Si11–Si43 and Si27–Cl146 formed, and Si27–Si43 parted"}, {"state": "the saddle", "is": "a saddle", "energy_eV": 2.6, "lengths_Å": {"Cl146–H145": 1.48, "C15–H145": 1.49, "Si11–Cl146": 4.61}, "angles_deg": {"C15–H145–Cl146": 163, "Si11–Cl146–H145": 54}, "imaginary_wavenumber_per_cm": 491, "bonded_neighbours_Å": {"Si11": "Si12 2.31, Si27 2.37, Si23 2.38", "C15": "Si16 1.83, Si27 1.89, Si31 1.92", "H145": "Cl146 1.48", "Cl146": "H145 1.48"}, "loewdin_charges_e": {"Si11": 0.22, "C15": -0.87, "H145": 0.22, "Cl146": -0.37, "mean of all atoms": 0.04}, "gap_eV": {"r²SCAN+rVV10": 0.62, "HSE06-D3(BJ)": 0.98}, "dipole_e_Å": -0.57}, {"state": "the path's end", "is": "a minimum", "energy_eV": 2.58, "lengths_Å": {"Cl146–H145": 1.35, "C15–H145": 1.8, "Si11–Cl146": 4.74}, "stiff_vibrations_per_cm": [1971], "bonded_neighbours_Å": {"Si11": "Si12 2.31, Si27 2.38, Si23 2.38", "C15": "Si16 1.81, Si27 1.88, Si31 1.91", "H145": "Cl146 1.35", "Cl146": "H145 1.35"}, "loewdin_charges_e": {"Si11": 0.21, "C15": -0.88, "H145": 0.23, "Cl146": -0.26, "mean of all atoms": 0.04}, "gap_eV": {"r²SCAN+rVV10": 0.61, "HSE06-D3(BJ)": 0.97}, "dipole_e_Å": -0.48}, {"state": "the surface after the step", "is": "a minimum", "bonded_neighbours_Å": {"Si11": "Si12 2.33, Si23 2.38, Si27 2.38", "C15": "Si16 1.80, Si27 1.87, Si31 1.87"}, "loewdin_charges_e": {"Si11": 0.22, "C15": -0.85, "mean of all atoms": 0.04}, "gap_eV": {"r²SCAN+rVV10": 0.55, "HSE06-D3(BJ)": 0.94}, "band_edges_from_the_vacuum_eV": {"r²SCAN+rVV10": {"highest_filled": -5.28, "lowest_empty": -4.72}, "HSE06-D3(BJ)": {"highest_filled": -5.44, "lowest_empty": -4.5}}, "dipole_e_Å": -0.26}, {"state": "the leaving gas", "is": "a molecule of HCl", "lengths_Å": {"Cl146–H145": 1.28}, "stiff_vibrations_per_cm": [2970], "bonded_neighbours_Å": {"H145": "Cl146 1.28", "Cl146": "H145 1.28"}, "loewdin_charges_e": {"H145": 0.28, "Cl146": -0.19, "mean of all atoms": 0.05}, "homo_lumo_gap_eV": {"r²SCAN+rVV10": 7.77, "HSE06-D3(BJ)": 8.29}}]}, "structures": {"about": "Positions in Å of the reacting groups and the atoms that hold them, with the vacuum along +z. The slab is periodic in its plane, so two bonded atoms may be printed a cell apart. The minima and saddles are r²SCAN+rVV10's.", "the path's start": "Si11 8.72 8.15 14.29; Si12 10.87 7.71 15.27; C15 8.47 11.65 14.62; Si16 10.34 11.43 14.24; Si23 7.80 5.99 13.69; Si27 7.40 10.04 14.45; Si31 7.88 13.34 13.77; Si43 9.63 9.42 12.34; H145 8.41 11.82 15.70; Cl146 6.20 10.17 16.18", "the saddle": "Si11 8.72 7.86 14.57; Si12 10.93 7.67 15.24; C15 8.49 11.56 14.42; Si16 10.31 11.50 14.36; Si23 7.78 5.83 13.77; Si27 7.86 9.91 13.74; Si31 7.89 13.26 13.75; Si43 9.63 9.57 12.19; H145 7.66 11.50 15.66; Cl146 6.53 11.38 16.60", "the path's end": "Si11 8.72 7.86 14.58; Si12 10.93 7.67 15.24; C15 8.51 11.56 14.37; Si16 10.32 11.51 14.36; Si23 7.79 5.83 13.77; Si27 7.86 9.91 13.75; Si31 7.90 13.26 13.76; Si43 9.62 9.56 12.20; H145 7.58 11.53 15.91; Cl146 6.60 11.44 16.83"}, "notes_on_the_results": {"doubts": ["A further relaxation, which began with an unpaired electron on each lone dangling bond, lowered the surface before the step by 0.15 eV in r²SCAN+rVV10, and the values use that form. The way to it wasn't calculated, and any other state with two such bonds may be too high by about as much.", "As relaxed, the path's start differs from the surface as it was built and described: it has gained 1 Si–Cl bond and 1 Si–Si bond and has lost 1 Si–Cl bond and 1 Si–Si bond.", "The path's start lies 1.11 eV above the surface before the step. No path up to it was converged, so a higher saddle may lie there.", "By the path's start, Si27–Si43 parted too. The equation doesn't show that, and the energies include it."]}, "run_times": ["relaxations with the learned potential PET-MAD and D3(BJ) (146 atoms): 89 s on 8 vCPUs (AMD EPYC).", "r²SCAN+rVV10 relaxation in our DFT code, with the learned potential PET-MAD choosing the steps, 8 runs (144 to 148 atoms): 62 to 538 s each on 16 vCPUs (AMD EPYC, Intel Xeon).", "r²SCAN+rVV10 single point in our DFT code, with a search for lower electronic states, 11 runs (144 to 146 atoms): 178 to 476 s each on 16 vCPUs (AMD EPYC, Intel Xeon).", "search for the step's paths with the learned potential PET-MAD and D3(BJ) (146 atoms): 500 s on 16 vCPUs (Intel Xeon).", "r²SCAN+rVV10 search for saddles and their ends in our DFT code, with the learned potential PET-MAD choosing the steps (146 atoms): 1,430 s on 16 vCPUs (AMD EPYC).", "r²SCAN+rVV10 relaxation of a molecule in our DFT code, with the learned potential PET-MAD choosing the steps (2 atoms): 27 s on 8 vCPUs (Intel Xeon).", "r²SCAN+rVV10 single point of a molecule in our DFT code, with a search for lower electronic states (2 atoms): 12 s on 8 vCPUs (AMD EPYC).", "rev-vdW-DF2 single point of a molecule in our DFT code, with a search for lower electronic states (2 atoms): 20 s on 8 vCPUs (AMD EPYC).", "RPBE single point of a molecule in our DFT code, with a search for lower electronic states (2 atoms): 9 s on 8 vCPUs (Intel Xeon).", "HSE06-D3(BJ) single point of a molecule in our DFT code, with a search for lower electronic states (2 atoms): 17 s on 8 vCPUs (AMD EPYC).", "rev-vdW-DF2 single point in our DFT code, with a search for lower electronic states (146 atoms): 354 s on 16 vCPUs (Intel Xeon).", "RPBE single point in our DFT code, with a search for lower electronic states (146 atoms): 95 s on 16 vCPUs (AMD EPYC).", "HSE06-D3(BJ) single point in our DFT code, with a search for lower electronic states (146 atoms): 1,110 s on 16 vCPUs (Intel Xeon).", "rev-vdW-DF2 single points on 3 structures in our DFT code, with a search for lower electronic states (146 atoms): 300 s on 16 vCPUs (AMD EPYC).", "RPBE single points on 3 structures in our DFT code, with a search for lower electronic states (146 atoms): 220 s on 16 vCPUs (AMD EPYC).", "HSE06-D3(BJ) single points on 3 structures in our DFT code, with a search for lower electronic states (146 atoms): 72 s on one H200.", "r²SCAN+rVV10 force constants by finite differences in our DFT code, 4 runs (144 to 146 atoms): 521 to 2,290 s each on 16 vCPUs (AMD EPYC).", "r²SCAN+rVV10 force constants by finite differences in our DFT code (2 atoms): 39 s on 8 vCPUs (AMD EPYC)."]}